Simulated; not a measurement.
{"formula": "Ba5Sr2Ca2", "space_group": "P-3m1", "property": "orbital make-up of the electronic states", "method": {"name": "r²SCAN, with Löwdin's projections of the states", "program": "our DFT code", "known_error": "In our tests on 61 crystals, our DFT code and VASP agreed within 0.05 eV on a centre and 1 point on a share nine times in ten, but another choice of orbitals often changes a share by 10 to 60% of itself, and typically moves a centre by 0.1 eV, or by 0.3 for an early metal's d and 0.7 for a metal's p."}, "notes": ["Our DFT code projects the states on free atoms' orbitals, made orthogonal by Löwdin's method, and our own script averages over energy, so counts and shares are approximate."], "caution": "Some of these results are doubtful; see the notes after them.", "values": {"filled_shells": null, "shares_at_the_fermi_level_percent": null}, "structure": {"cell": {"a": 6.861, "c": 12.583}, "sites": [["Ba", "1a", 0, 0, 0], ["Ba", "2c", 0, 0, 0.3407], ["Ba", "2d", "1/3", "2/3", 0.2342], ["Sr", "2d", "1/3", "2/3", 0.8849], ["Ca", "2d", "1/3", "2/3", 0.555]], "relaxed_in": "r²SCAN", "starting_structure": "a calculated one from the Alexandria database"}, "ground_state": {"method": "r²SCAN", "program": "our DFT code", "energy_above_hull_meV_per_atom": 24, "magnetic_order": "ferrimagnetic", "kind_of_order_is_decided_in_this_method": false}, "notes_on_the_results": {"notes": ["A run for this analysis departs from the ground state's: a moment differs by 0.20 μB. So one of the two isn't converged, or they are in different states. For that reason its figures, which follow, don't count as the crystal's values. Filled states per atom, of the shells that this analysis covers, with their centre, and in brackets their mean energies around the 10% and the 90% mark: Ba 5p, 6.0 electrons at −14.63 eV (−14.82 to −14.48). Energies are from the Fermi level, and states are counted down to −17 eV. A shell may have gaps between its marks, and a little weight in a distant band can pull either one far out.", "A run for this analysis departs from the ground state's: a moment differs by 0.20 μB. So one of the two isn't converged, or they are in different states. For that reason its figures, which follow, don't count as the crystal's values. States at the Fermi level, per eV and per atom of each element: Ba 5d 0.890, Sr 4d 0.654 and Ca 3d 0.413. So the states there are 57% Ba 5d, 17% Sr 4d, 11% Ca 3d and 15% in other orbitals. The d shells of Ba, Sr and Ca are wide enough to take in part of their neighbours' states, so their shares can be too high. All the states, of both spins, per eV and atom: 0.862 at the Fermi level. Below it they average 1.461 over 0.3 eV and 0.990 over 1.5 eV, and above it 1.192 and 1.918. Within 1.5 eV of the Fermi level, and averaged over about 0.1 eV, that density is highest (2.51) at +1.05 eV. It is lowest (0.54) at −1.35 eV.", "The remaining notes are on the crystal's structure and ground state.", "The magnetic order is undecided, since the runs disagree on how the lowest states rank. DFT often gives a metal weak moments that the real one lacks, so this one's may not be real.", "Relaxing the crystal in its magnetic order failed or led to another order, so its structure is not its own minimum."]}, "run_times": {"this_property": ["Our DFT code, r²SCAN single point with density of states, 6 runs (36 atoms, 180-point k-mesh for the density of states, spin-polarised): from 94 min (100 k-points) to 4.8 h (36 k-points) on 32 vCPUs, summing to 15 h.", "Our DFT code, r²SCAN single point with density of states (36 atoms, 36 k-points, 180-point k-mesh for the density of states, spin-polarised): 67 min on 16 vCPUs (AMD EPYC).", "Our DFT code, r²SCAN single point with density of states, with its SCF unconverged, 3 runs (36 atoms, 36 k-points, 180-point k-mesh for the density of states, spin-polarised): 29 to 92 min each on 16 vCPUs (AMD EPYC), summing to 2.5 h.", "Our DFT code, r²SCAN single point with density of states, with its SCF unconverged, 2 runs (36 atoms, 100 k-points, 180-point k-mesh for the density of states, spin-polarised): 85 to 86 min each on 32 vCPUs (AMD EPYC).", "Our DFT code, r²SCAN single point with density of states, out of memory, 3 runs (36 atoms, 180-point k-mesh for the density of states, spin-polarised): from 3 s (36 k-points) to 5 s (100 k-points) on 32 vCPUs (AMD EPYC), summing to 12 s.", "Together these used 646 vCPU-hours.", "Of these, the runs added for the analysis of the shells (methods run: r²SCAN) used 441 vCPU-hours.", "Of these, the runs added for the analysis of the Fermi level (methods run: r²SCAN) used 205 vCPU-hours.", "A calculation may also rest on runs that weren't added for it."]}}